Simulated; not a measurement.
{"formula": "GaPTeS3", "space_group": "P1", "property": "refractive index and optical absorption", "method": {"name": "r²SCAN+rVV10 by independent particles, moved to HSE06's gap, without excitons, local fields, phonons or spin–orbit coupling", "program": "dft", "known_error": "In our tests on 54 crystals with direct gaps over 1.2 eV, it missed the refractive index measured below the gap by 3% on average, while Abbe numbers were about a quarter too high, and absorption near the edge was often only half the measured."}, "notes": ["Local fields, which are strong in a molecule or a molecular ion, would lower the index most along its bonds, and can halve the birefringence. If p, d or f levels of Te form a band edge, spin–orbit coupling mixes them, which can brighten a weak or forbidden transition, though not one that parity forbids, and can shrink the spread between polarisations.", "The onsets share the error of HSE06's gap. In our tests on 150 semiconductors to which it gave 1 to 4 eV, HSE06 missed the measured gap by 0.3 eV on average, and was up to about 1 eV too narrow in ionic ones.", "Coordinates of k are in the reciprocal axes of the conventional cell.", "The remaining notes are on the crystal's structure and ground state.", "The gap in r²SCAN+rVV10 is typically 20 to 30% too narrow, by our tests."], "structure": {"cell": {"a": 5.595, "b": 5.894, "c": 5.936, "alpha": 115.59, "beta": 117.56, "gamma": 90.86}, "sites": [["Ga", "1a", 0, 0, 0], ["P", "1a", 0.2647, 0.7768, 0.5118], ["Te", "1a", 0.8523, 0.4099, 0.2385], ["S", "1a", 0.1552, 0.091, 0.7406], ["S", "1a", 0.3665, 0.8762, 0.2682], ["S", "1a", 0.5955, 0.6699, 0.7508]], "relaxed_in": "r²SCAN+rVV10", "starting_structure": "a calculated one from the Open Quantum Materials Database"}, "values": {"refractive_index_at_long_wavelengths": 2.54, "electronic_permittivity": 6.48, "refractive_index_at_589_nm": 2.74, "refractive_index_at_589_nm_by_polarisation": {"at 7° from c": 2.62, "at 41° from b": 2.74, "at 49° from a": 2.85}, "birefringence_at_long_wavelengths": 0.174, "birefringence_at_589_nm": 0.225, "abbe_number": null, "onset_of_direct_absorption_at_1_per_μm_eV": 2.84, "onset_above_band_gap_eV": 0.67, "onset_of_direct_absorption_at_10_per_μm_eV": 3.42, "direct_absorption_at_589_nm_per_μm": 0, "efficiency_of_an_ideal_solar_cell_0.5_μm_thick_by_direct_absorption_percent": 5.7}, "ground_state": {"method": "r²SCAN+rVV10", "program": "dft", "energy_above_hull_meV_per_atom": 74, "magnetic_order": "none"}, "notes_on_the_results": {"notes": ["Every transition is moved up by 0.62 eV, which makes the least direct gap 2.54 eV, as in HSE06. The band gap in HSE06 is 2.18 eV, and without phonons nothing is absorbed between the two.", "The transition across r²SCAN+rVV10's least direct gap, at the zone-boundary point k = (0, 0, 0.5), is weak: its Kane energy 2|p|²/m is 0.02 eV, as a mean over polarisations. The first transition at that point whose mean Kane energy is 1 eV or more lies 1.63 eV higher.", "Direct absorption that is under 1 per μm, but can still matter in a thick piece, begins at the least direct gap of 2.54 eV.", "Some polarisation reaches 1 per μm at 2.80 eV, and at 2.91 eV all of them do, a spread of 0.11 eV. The first polarisation lies at 45° from c and the last at 19° from a, 73° apart.", "Up to 10 eV, the mean ε₂, smoothed by 0.1 eV, has peaks of 9.7 at 5.2 eV and 6.3 at 8.3 eV.", "The mean index rises by 0.1872 from 656 to 486 nm, for an Abbe number of 9.3, which doesn't count, since the crystal absorbs at or near those wavelengths.", "Sunlight (AM1.5G) offers 11.0 mA/cm² above the band gap of 2.18 eV, of which a film 500 nm thick on a mirror, with no reflection at its front, absorbs 3.3 by direct transitions. With only the radiative loss of a perfect absorber with that gap, a film's efficiency would be 5.7%. With so indirect a gap a real film also absorbs with a phonon's help, as silicon does, and could be far more efficient."]}, "run_times": {"this_property": ["HSE06 single point with band energies (6 atoms, 4×4×4 k-mesh, bands at 2 k-points): 15 s on 16 vCPUs (AMD EPYC).", "r²SCAN+rVV10 single point with independent-particle optics (6 atoms, 120 k-points, 60-point k-mesh for the optics, 55 bands, k·p interpolation between the k-points): 33 s on 4 vCPUs (AMD EPYC).", "r²SCAN+rVV10 single point with independent-particle optics (6 atoms, 120 k-points, 1 k-point for the optics, 12 empty bands): 33 s on 4 vCPUs (AMD EPYC).", "Together these used 8.4 vCPU-minutes."]}}